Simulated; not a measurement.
{"formula": "Ti6Rh7Al16", "space_group": "Fm-3m", "property": "surface energy and work function", "of": {"face": "(1 1 1)", "terminations": ["3 Ti, with 3 Al at 0.14 Å beneath it as cut", "3 Al, with Al at 0.67 Å beneath it as cut"]}, "method": {"name": "r²SCAN on a slab", "program": "dft", "known_error": "In our r²SCAN tests on four faces of Fe and Ni, work functions were 0.25 to 1.0 eV too low, and Fe's mean surface energy matched measurement; other magnets' are untested."}, "notes": ["The slab was started in the crystal's magnetic order, and no other was tried at the face.", "The surface stress is rough: in our test on one face of a metal, it went from 0.8 to 1.9 N/m with the mesh and the thickness.", "The cut breaks 19.1 Al–Al (2.74 to 3.10 Å), 19.1 Ti–Al (2.72 to 3.17 Å), 11.1 Rh–Al (2.46 to 2.64 Å) and 9.6 Ti–Rh (3.13 Å) bonds per nm², for the two new faces together.", "The slab's two sides differ, so its energy and stress are their means, and any pair of numbers is in the order of the terminations.", "The slab is bare and stoichiometric. A learned potential (PET-OMat) chose its cut and starting positions, from which r²SCAN relaxed it, with its middle held. A reconstruction may have been missed, and no other thickness was tried."], "caution": "The crystal's structure or ground state is in some doubt; see the notes after the results.", "structure": {"cell": {"a": 12.044}, "sites": [["Ti", "24e", 0.321, 0, 0], ["Rh", "4a", 0, 0, 0], ["Rh", "24d", 0, 0.25, 0.25], ["Al", "32f", 0.1199, 0.1199, 0.1199], ["Al", "32f", 0.341, 0.341, 0.341]], "relaxed_in": "r²SCAN", "starting_structure": "a calculated one from the Materials Project", "slab": {"atoms": 58, "thickness_A": 13.9, "surface_cell": {"a": 8.52, "b": 8.52, "gamma": 120.0}}}, "values": {"mean_surface_energy_J_per_m2": 1.79, "work_function_eV": [4.02, 4.44], "mean_tensile_surface_stress_averaged_over_directions_N_per_m": 1.1, "outer_atoms_move_out_from_slab_middle_A": [{"Ti": -0.23}, {"Al": -0.25}]}, "ground_state": {"method": "r²SCAN", "program": "dft", "energy_above_hull_meV_per_atom": 19, "magnetic_order": "ferromagnetic", "kind_of_order_is_decided_in_this_method": false}, "notes_on_the_results": {"notes": ["The remaining notes are on the crystal's structure and ground state.", "The magnetic order is undecided, since the lowest states are too close to rank with confidence. DFT often gives a metal weak moments that the real one lacks, so this one's may not be real."]}, "run_times": {"this_property": ["The learned potential PET-OMat, first guess at the structure, which DFT may not use (29 atoms): 9 s on 4 vCPUs (Intel Xeon).", "The learned potential PET-OMat, screening and relaxations of candidate slabs, 4 runs: from 55 s (at most 96 atoms, 1 face) to 3.9 min (at most 169 atoms, 3 faces) on 16 vCPUs (AMD EPYC), summing to 9.8 min.", "r²SCAN relaxation in a fixed cell (58 atoms, 25 k-points, spin-polarised, cell with vacuum, 5 steps): 8 s on one H100 GPU.", "r²SCAN relaxation in a fixed cell, 4 runs (spin-polarised, cell with vacuum): from 2.2 min (58 atoms, 25 k-points, 7 steps) to 9.1 min (87 atoms, 15 k-points, 6 steps) on 16 vCPUs (Intel Xeon), summing to 24 min.", "r²SCAN single point, 3 runs (spin-polarised): from 7 s (29 atoms, 490 k-points) to 13 s (29 atoms, 560 k-points) on one H100 GPU, summing to 27 s.", "r²SCAN single point, 4 runs (spin-polarised): from 5.2 min (58 atoms, 49 k-points, cell with vacuum) to 34 min (29 atoms, 539 k-points) on 4 vCPUs, summing to 60 min.", "r²SCAN single point, 4 runs (spin-polarised): from 2.4 min (58 atoms, 49 k-points, cell with vacuum) to 8.7 min (87 atoms, 35 k-points, cell with vacuum) on 16 vCPUs, summing to 20 min.", "Together these used 18 vCPU-hours and 36 s of an H100.", "These runs were for 5 cuts of its faces together."]}}